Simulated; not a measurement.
{"formula": "SnI2O6F2", "space_group": "P2_1", "property": "refractive index and optical absorption", "method": {"name": "r²SCAN+rVV10 by independent particles, moved to HSE06's gap, without excitons, local fields, phonons or spin–orbit coupling", "program": "dft", "known_error": "In our tests on 54 crystals with direct gaps over 1.2 eV, it missed the refractive index measured below the gap by 3% on average, while Abbe numbers were about a quarter too high, and absorption near the edge was often only half the measured."}, "notes": ["Local fields would lower the index and the absorption most for light polarised perpendicular to its layers. In our tests on four layered semiconductors, that index less the one within the layers was 0.2 to 0.6 too high, so a large birefringence may be half the real one, and a small one many times too small or of the wrong sign. If p, d or f levels of I form a band edge, spin–orbit coupling mixes them, which can brighten a weak or forbidden transition, though not one that parity forbids, and can shrink the spread between polarisations.", "Coordinates of k are in the reciprocal axes of the conventional cell.", "The remaining notes are on the crystal's structure and ground state.", "The gap in r²SCAN+rVV10 is typically 20 to 30% too narrow, by our tests."], "values": {"refractive_index_at_long_wavelengths": 1.92, "electronic_permittivity": 3.67, "refractive_index_at_589_nm": 1.96, "refractive_index_at_589_nm_by_polarisation": {"along b": 1.87, "at 43° from c": 1.93, "at 28° from a": 2.07}, "birefringence_at_long_wavelengths": 0.185, "birefringence_at_589_nm": 0.209, "abbe_number": 31, "onset_of_direct_absorption_at_1_per_μm_eV": 5.14, "onset_above_band_gap_eV": 0.17, "onset_of_direct_absorption_at_10_per_μm_eV": 5.42, "direct_absorption_at_589_nm_per_μm": 0, "efficiency_of_an_ideal_solar_cell_0.5_μm_thick_by_direct_absorption_percent": 0.0}, "structure": {"cell": {"a": 5.421, "b": 9.868, "c": 6.157, "beta": 104.79}, "sites": [["Sn", "2a", 0.1947, 0, 0.289], ["I", "2a", 0.1966, 0.3885, 0.358], ["I", "2a", 0.4115, 0.619, 0.0592], ["O", "2a", 0.0512, 0.8741, 0.4869], ["O", "2a", 0.1393, 0.5667, 0.2856], ["O", "2a", 0.1402, 0.607, 0.8092], ["O", "2a", 0.3463, 0.1349, 0.1058], ["O", "2a", 0.4628, 0.4025, 0.6116], ["O", "2a", 0.4769, 0.4412, 0.1241], ["F", "2a", 0.0978, 0.8634, 0.0479], ["F", "2a", 0.2931, 0.1363, 0.5338]], "relaxed_in": "r²SCAN+rVV10", "starting_structure": "a measured one from the Crystallography Open Database"}, "ground_state": {"method": "r²SCAN+rVV10", "program": "dft", "energy_above_hull_meV_per_atom": 0, "magnetic_order": "none"}, "notes_on_the_results": {"notes": ["Every transition is moved up by 0.99 eV, which makes the least direct gap 5.05 eV, as in HSE06. The band gap in HSE06 is 4.97 eV, and without phonons nothing is absorbed between the two.", "The transition across r²SCAN+rVV10's least direct gap, at the zone-boundary point k = (0, 0, 0.5), is forbidden or nearly so: its Kane energy 2|p|²/m is under 0.01 eV. The first transition at that point whose mean Kane energy is 1 eV or more lies 0.32 eV higher.", "Some polarisation reaches 1 per μm at 5.11 eV, and at 5.23 eV all of them do, a spread of 0.12 eV. The first polarisation lies at 20° from c and the last along b, 90° apart.", "Up to 12 eV, the mean ε₂, smoothed, has peaks of 5.7 at 6.6 eV and 2.5 at 11.4 eV.", "The onsets share the error of HSE06's gap. In our tests on crystals other than halides to which it gave 4 to 6 eV, HSE06 missed 14 measured band gaps by 0.4 eV on average, nearly always too narrow, and 28 edges of absorption by as much, either way."]}, "run_times": {"this_property": ["HSE06 single point with band energies (22 atoms, 18 k-points, bands at 8 k-points): 43 s on 16 vCPUs (AMD EPYC).", "r²SCAN+rVV10 single point with independent-particle optics (22 atoms, 48 k-points, 68 empty bands): 14 min on 4 vCPUs (AMD EPYC).", "r²SCAN+rVV10 single point with independent-particle optics (22 atoms, 48 k-points, 1 k-point for the optics, 39 empty bands): 27 s on 16 vCPUs (AMD EPYC).", "Together these used 73 vCPU-minutes."]}}